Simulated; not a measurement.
{"property": "hyperfine couplings of a paramagnetic defect, as ESR and ENDOR would see them", "host": "rutile SnO₂", "formula": "SnO2", "defect": "vanadium (V, which isn't a vacancy) on a site of Sn", "symbol": "V_Sn", "charge": 0, "spin_S": "1/2", "method": "Every coupling is calculated by DFT, and not measured, in the plane-wave PAW program VASP 6.6.1 (a patched build), with the tensors as in Szász, Hornos, Marsman and Gali (Phys. Rev. B 88, 075202). Each is under its method's name: the screened hybrid HSE06; DD-PBE0, an unscreened hybrid with a share of 1/ε∞ = 0.243 of exact exchange (with ε∞ from r²SCAN in our DFT code); the meta-GGA r²SCAN; or the GGA PBEsol. With less exact exchange a trapped carrier tends to spread further. The cell has 120 sites, on r²SCAN's lattice from our DFT code, with the Γ point alone, a cutoff of 400 eV and the PAW files O, Sn_d_GW and V_pv. The starting structure and the spin came from an earlier search over sites, shapes and spins, in r²SCAN and HSE06 in our DFT code. HSE06 relaxed it at that spin, aiming at forces under 0.05 eV/Å. Each method was then made self-consistent at that one structure and spin, from HSE06's orbitals. The contact term includes VASP's perturbative term for the core's polarisation at O and V, which VASP finds with a GGA's potential in every method. It leaves out the frozen core's polarisation at Sn. The calculation is scalar-relativistic, with no spin–orbit coupling, and so has no g shift and no orbital term. It has no vibrations either. Nuclear spins, moments and abundances are from EasySpin's table, after Stone (IAEA INDC(NDS)-0658 and 0650). For V the quadrupole moment is from Stone's later table (INDC(NDS)-0833).", "lab_check": "For transition-metal guests' own nuclei, the method missed its check against 28 measured couplings: HSE06's median error in a coupling's size was 39%, with 8 within 30%. DD-PBE0's was 39%, r²SCAN's 51% and PBEsol's 48%. Even the 16 d³ and d⁵ ions of V to Fe, which have little orbital moment, were all too small in size in HSE06, by 30 to 57%. The 5 d⁷ and d⁸ ions of Co, Ni and Cu, whose orbital term is left out, were all too large, by 15 to 216%. For nuclei other than transition-metal guests' own, the method passed its check against 73 measured couplings of 45 centres: HSE06's median error in a coupling's size was 7%, with 65 within 30%. DD-PBE0's was 7%, r²SCAN's 10% and PBEsol's 19%. HSE06's median error in 16 measured quadrupole couplings' sizes was 8%, and 58 of 71 centres had the point group of their source's model. Signs weren't checked, and many of the measured values were read from abstracts or from others' tables. Another 8 measured centres have no finished calculation.", "known_error": "In tests in HSE06 on a few centres, the largest coupling of the atom with the most spin changed by up to 7% in a cell twice as large (5 centres, in SiC, AlN, Si₃N₄ and HfO₂), by up to 3% with a higher cutoff and finer grids (9 centres), and by under 1% when relaxed further (10). In the first two of those tests, weaker couplings changed by up to 11% and 6%. All of those were at the Γ point. For five more centres in smaller cells of InGaZnO₄, In₂O₃ and ZnO, three of them at a mean-value point, the higher cutoff and finer grids changed none by over 4%. In narrower gaps the spin reaches further, and the errors are larger: for Se⁺ in Si, in PBEsol, 512 sites on a mesh changed the nearest Si's coupling by about 20%, and a weaker one by over a factor of two. Each PAW file was tested on a few small radicals or free ions, against all-electron X2C in PySCF in the same functional, with the coupling's operator by our own code. Each isotope below has VASP's error in a for the worst test with s-like spin, and for the worst with pure p or d spin, whose a comes from polarisation alone, where there was such a test. Those errors are percentages of the all-electron HSE06 value, and a positive one lies on the side away from zero. With p or d spin, much of r²SCAN's and PBEsol's difference from HSE06 in a is this error in the core's treatment, so b and the atoms' spins compare the functionals more fairly. The field gradients weren't tested in that way. Quadrupole couplings of B, Zn, Ga, Ge and In may be somewhat off. Searching 47 defects again, with three times the random moves, found a state that was over 0.1 eV lower at 5 of their 154 stable charges (3%), all in oxides.", "definitions": "Couplings are for H = S·A·I, with the state's whole spin S, and include the sign of the isotope's magnetic moment. The isotropic part a is the contact term. The axial part b is half of the dipolar principal value of largest size, so an axial tensor has a + 2b along its axis and a − b across it. At g = 2, 28.0 MHz splits a line by 1 mT. Vzz is the electric field gradient's principal value of largest size, and η is |Vxx − Vyy|/|Vzz|. In the methods other than HSE06, b and Vzz are from the principal values whose axes lie nearest to HSE06's. An atom's spin is the net spin, in electrons, of all the space that is nearer to it than to any other atom, so a vacancy's is shared among its neighbours. The parts by angular momentum are those within its PAW sphere, which misses much of a diffuse orbital and can take in some of a neighbour's. Places are in Å from the defect's middle. They and the axes are in the Cartesian frame of the primitive cell below. A small v is a vacancy.", "notes": ["Spin lies in the d shell of V. Except in high-spin d⁵ and octahedral d³, the missing orbital term can change its couplings by up to a factor of three, or even their sign."], "structure_in_HSE06": {"in_words": "One V lies on a 6-fold site of Sn, with 6 O at 1.95 to 1.97 Å.", "atoms_as_element_x_y_z_spin": ["V 0.00 0.00 0.00 1.01", "O -1.38 -1.38 0.00 -0.02", "O 1.38 1.38 0.00 -0.02", "O -0.89 0.89 -1.52 0.00", "O 0.89 -0.89 -1.52 0.00", "O -0.89 0.89 1.52 0.00", "O 0.89 -0.89 1.52 0.00"]}, "spin_on_all_atoms_by_element": {"HSE06": {"O": -0.03, "Sn": 0.03, "V": 1.01}, "DD-PBE0": {"O": -0.03, "Sn": 0.03, "V": 1.0}, "r²SCAN": {"O": -0.04, "Sn": 0.04, "V": 1.01}, "PBEsol": {"O": 0.04, "Sn": 0.12, "V": 0.84}}, "isotopes": {"⁵¹V": {"I": "7/2", "γ/2π_MHz/T": 11.213, "Q_barn": -0.052, "natural_abundance_percent": 99.75, "tests_on_radicals": {"with pure d spin": {"all_electron_a_in_HSE06_MHz": -278, "VASP's_error_percent": {"HSE06": 1, "PBEsol": 5}}}}, "¹¹⁹Sn": {"I": "1/2", "γ/2π_MHz/T": -15.966, "natural_abundance_percent": 8.59, "tests_on_radicals": {"with s-like spin": {"all_electron_a_in_HSE06_MHz": -4108, "VASP's_error_percent": {"HSE06": -2, "r²SCAN": -3, "PBEsol": 4}}, "with pure p spin": {"all_electron_a_in_HSE06_MHz": -1134, "VASP's_error_percent": {"HSE06": -9, "r²SCAN": -22, "PBEsol": 8}}, "VASP's_error_in_b_in_HSE06_percent": 0}}, "¹⁷O": {"I": "5/2", "γ/2π_MHz/T": -5.774, "Q_barn": -0.0256, "natural_abundance_percent": 0.038, "tests_on_radicals": {"with s-like spin": {"all_electron_a_in_HSE06_MHz": -275, "VASP's_error_percent": {"HSE06": 3, "r²SCAN": 15, "PBEsol": 6}}, "with pure p spin": {"all_electron_a_in_HSE06_MHz": -58.8, "VASP's_error_percent": {"HSE06": 5, "r²SCAN": 69, "PBEsol": 19}}, "VASP's_error_in_b_in_HSE06_percent": 2}}}, "about_the_shells": "No symmetry was imposed on the runs. The approximate point group has those of the crystal's operations that keep the nearby atoms within 0.07 Å (0.2 Å in a flexible network, if its bonds match), and the main spins and their couplings within 15%, in HSE06 or on a mesh if one was run. Spins and tensors are averaged over it, since the supercell and its k-point often have less symmetry than the defect. Where they split like nuclei by more than that, the group found is too low. A shell is the nuclei of one element that lie about as far from the defect's middle and whose principal values match within about 5% of the largest, by symmetry or by chance. Its values are their mean, and its place, neighbours and axis are those of one of them. Only the defect's own atoms, those with the most spin and the most strongly coupled are given, and none that lies nearly as close to the defect's image in the next cell. The values are for one frozen structure, whose spin can be gathered on fewer atoms than ESR finds. A real centre that hops or tunnels between like distortions shows their average, and one on another of the host's sites may differ.", "approximate_point_group": "D2h", "shells": [{"nucleus": "⁵¹V", "count": 1, "role": "the defect's own and the one with the most spin in HSE06", "place_Å": "0.00 0.00 0.00", "neighbours": "6 O at 1.95 to 1.97 Å", "spin_on_each_atom": {"HSE06": 1.007, "DD-PBE0": 1.005, "r²SCAN": 1.006, "PBEsol": 0.844}, "spin_in_its_sphere_in_HSE06": {"s": 0.008, "p": 0.009, "d": 0.988}, "isotropic_a_MHz": {"HSE06": -111, "DD-PBE0": -113, "PBEsol": -44.2}, "core's_part_of_a_in_HSE06_MHz": -262, "axial_b_MHz": {"HSE06": -109, "DD-PBE0": -109, "r²SCAN": -98.7, "PBEsol": -84.0}, "principal_values_in_HSE06_MHz": [-330, -30.9, 26.9], "axis_of_b_in_HSE06": "0.71 0.71 0.00", "quadrupole_coupling_eQVzz/h_MHz": {"HSE06": -11.1, "DD-PBE0": -11.0, "r²SCAN": -9.6, "PBEsol": -6.92}, "η_in_HSE06": 0.23}, {"nucleus": "¹¹⁹Sn", "count": 2, "place_Å": "0.00 0.00 3.17", "from_the_nearest_atom_with_the_most_spin_Å": 3.17, "neighbours": "6 O at 2.05 to 2.08 Å", "spin_on_each_atom": {"HSE06": 0.008, "DD-PBE0": 0.009, "r²SCAN": 0.011, "PBEsol": 0.02}, "spin_in_its_sphere_in_HSE06": {"s": 0.009, "p": 0.004, "d": 0.001}, "isotropic_a_MHz": {"HSE06": -438, "DD-PBE0": -442, "r²SCAN": -710, "PBEsol": -1355}, "axial_b_MHz": {"HSE06": -7.56, "DD-PBE0": -7.6, "r²SCAN": -7.29, "PBEsol": -6.45}, "principal_values_in_HSE06_MHz": [-453, -431, -429], "axis_of_b_in_HSE06": "0.00 0.00 1.00"}, {"nucleus": "¹¹⁹Sn", "count": 4, "place_Å": "2.36 -2.36 1.59", "from_the_nearest_atom_with_the_most_spin_Å": 3.7, "neighbours": "6 O at 2.06 to 2.08 Å", "spin_on_each_atom": {"HSE06": 0.002, "DD-PBE0": 0.002, "r²SCAN": 0.003, "PBEsol": 0.001}, "spin_in_its_sphere_in_HSE06": {"s": 0.002, "p": 0.001}, "isotropic_a_MHz": {"HSE06": -80.3, "DD-PBE0": -81.0, "r²SCAN": -119, "PBEsol": -6.99}, "axial_b_MHz": {"HSE06": -2.98, "DD-PBE0": -3.0, "r²SCAN": -3.23, "PBEsol": -3.21}, "principal_values_in_HSE06_MHz": [-86.2, -77.4, -77.2], "axis_of_b_in_HSE06": "0.69 -0.69 0.19"}, {"nucleus": "¹¹⁹Sn", "count": 4, "place_Å": "2.36 2.35 -1.59", "from_the_nearest_atom_with_the_most_spin_Å": 3.69, "neighbours": "6 O at 2.05 to 2.10 Å", "spin_on_each_atom": {"HSE06": 0.0, "DD-PBE0": 0.0, "r²SCAN": 0.0, "PBEsol": 0.002}, "isotropic_a_MHz": {"HSE06": -16.9, "DD-PBE0": -16.7, "r²SCAN": -23.8, "PBEsol": -154}, "axial_b_MHz": {"HSE06": -0.53, "DD-PBE0": -0.54, "r²SCAN": -0.56, "PBEsol": -0.43}, "principal_values_in_HSE06_MHz": [-18.0, -16.5, -16.4], "axis_of_b_in_HSE06": "0.67 0.67 -0.33"}, {"nucleus": "¹⁷O", "count": 4, "place_Å": "0.89 -0.89 1.52", "from_the_nearest_atom_with_the_most_spin_Å": 1.97, "neighbours": "1 V at 1.97 Å and 2 Sn at 2.08 Å", "spin_on_each_atom": {"HSE06": -0.001, "DD-PBE0": -0.001, "r²SCAN": -0.002, "PBEsol": -0.001}, "spin_in_its_sphere_in_HSE06": {"s": -0.001, "p": -0.014}, "isotropic_a_MHz": {"HSE06": 5.39, "DD-PBE0": 5.25, "r²SCAN": 2.74, "PBEsol": -1.8}, "core's_part_of_a_in_HSE06_MHz": -2.21, "axial_b_MHz": {"HSE06": -2.3, "DD-PBE0": -2.27, "r²SCAN": -2.21, "PBEsol": -2.13}, "principal_values_in_HSE06_MHz": [9.57, 5.81, 0.8], "quadrupole_coupling_eQVzz/h_MHz": {"HSE06": 4.87, "DD-PBE0": 4.84, "r²SCAN": 4.46, "PBEsol": 4.4}, "η_in_HSE06": 0.24}, {"nucleus": "¹⁷O", "count": 2, "place_Å": "1.38 1.38 0.00", "from_the_nearest_atom_with_the_most_spin_Å": 1.95, "neighbours": "1 V at 1.95 Å and 2 Sn at 2.10 Å", "spin_on_each_atom": {"HSE06": -0.02, "DD-PBE0": -0.02, "r²SCAN": -0.024, "PBEsol": -0.015}, "spin_in_its_sphere_in_HSE06": {"s": -0.001, "p": -0.021}, "isotropic_a_MHz": {"HSE06": 4.34, "DD-PBE0": 4.25, "r²SCAN": 5.16, "PBEsol": -0.74}, "core's_part_of_a_in_HSE06_MHz": -3.44, "axial_b_MHz": {"HSE06": 0.91, "DD-PBE0": 0.91, "r²SCAN": 1.11, "PBEsol": 1.47}, "principal_values_in_HSE06_MHz": [6.16, 4.13, 2.72], "axis_of_b_in_HSE06": "0.71 -0.71 0.00", "quadrupole_coupling_eQVzz/h_MHz": {"HSE06": 5.36, "DD-PBE0": 5.33, "r²SCAN": 4.98, "PBEsol": 4.78}, "η_in_HSE06": 0.04}, {"nucleus": "¹⁷O", "count": 4, "place_Å": "1.45 1.45 3.20", "from_the_nearest_atom_with_the_most_spin_Å": 3.8, "neighbours": "3 Sn at 2.05 to 2.07 Å", "spin_on_each_atom": {"HSE06": 0.003, "DD-PBE0": 0.003, "r²SCAN": 0.003, "PBEsol": 0.004}, "spin_in_its_sphere_in_HSE06": {"p": 0.002}, "isotropic_a_MHz": {"HSE06": -2.81, "DD-PBE0": -2.84, "r²SCAN": -4.36, "PBEsol": -16.7}, "core's_part_of_a_in_HSE06_MHz": 0.29, "axial_b_MHz": {"HSE06": -0.51, "DD-PBE0": -0.52, "r²SCAN": -0.6, "PBEsol": -0.33}, "principal_values_in_HSE06_MHz": [-3.84, -2.42, -2.18], "axis_of_b_in_HSE06": "0.69 0.69 0.22", "quadrupole_coupling_eQVzz/h_MHz": {"HSE06": 6.59, "DD-PBE0": 6.57, "r²SCAN": 6.33, "PBEsol": 6.51}, "η_in_HSE06": 0.1}, {"nucleus": "¹⁷O", "count": 4, "place_Å": "1.47 -3.32 0.00", "from_the_nearest_atom_with_the_most_spin_Å": 3.63, "neighbours": "3 Sn at 2.05 to 2.06 Å", "spin_on_each_atom": {"HSE06": 0.0, "DD-PBE0": 0.0, "r²SCAN": 0.0, "PBEsol": 0.0}, "isotropic_a_MHz": {"HSE06": -0.71, "DD-PBE0": -0.72, "r²SCAN": -0.8, "PBEsol": -0.78}, "core's_part_of_a_in_HSE06_MHz": -0.01, "axial_b_MHz": {"HSE06": -0.21, "DD-PBE0": -0.21, "r²SCAN": -0.17, "PBEsol": -0.12}, "principal_values_in_HSE06_MHz": [-1.13, -0.65, -0.36], "axis_of_b_in_HSE06": "-0.26 0.97 0.00", "quadrupole_coupling_eQVzz/h_MHz": {"HSE06": 6.74, "DD-PBE0": 6.73, "r²SCAN": 6.49, "PBEsol": 6.62}, "η_in_HSE06": 0.13}], "agreement_between_methods": {"about": "Each is against HSE06. The overlap is 1 − Σ|s − s′|/Σ(|s| + |s′|) over all atoms, and is 1 where their spins are the same. The counts and the mean are over the shells above that have a principal value of 5 MHz or more in HSE06, and the mean is of the changes' sizes, in the principal value whose axis lies nearest to that of HSE06's largest. DD-PBE0 has nearly HSE06's share of exact exchange in this host, so their agreement is little test.", "DD-PBE0": {"overlap_of_the_atoms'_spins": 1.0, "shells_with_the_same_sign_of_a": "6 of 6", "same_strongest_shell": true, "mean_change_in_the_largest_principal_value_percent": 1}, "r²SCAN": {"overlap_of_the_atoms'_spins": 0.99, "shells_with_the_same_sign_of_a": "6 of 6", "same_strongest_shell": true, "mean_change_in_the_largest_principal_value_percent": 32}, "PBEsol": {"overlap_of_the_atoms'_spins": 0.85, "shells_with_the_same_sign_of_a": "4 of 6", "same_strongest_shell": true, "mean_change_in_the_largest_principal_value_percent": 204}}, "host_crystal": {"space_group": "P4_2/mnm", "primitive_cell_Å": ["0.0000 0.0000 3.2007", "4.7596 0.0000 0.0000", "0.0000 4.7596 0.0000"], "supercell_matrix": [[-2, 2, -1], [2, -1, -2], [-2, -2, 1]], "nearest_image_Å": 12.4}, "run_times": ["a rough start in PBEsol or PBEsol+U, an HSE06 relaxation, and the couplings in HSE06 and then in the three other methods, in VASP (120 atoms): 6,833 s on 16 vCPUs (Intel Xeon)."]}